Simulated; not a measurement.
{"formula": "La2BiO2", "space_group": "I4/mmm", "property": "surface energy and work function", "of": {"face": "(1 0 3)", "termination": "O, with La2Bi at 0.77 Å beneath it as cut"}, "method": {"name": "r²SCAN on a slab", "program": "dft", "known_error": "In our r²SCAN tests, work functions were 0.2 eV too low on average and up to 0.7 (37 faces of 16 crystals), and five elements' mean surface energies within 21% of measurement; compounds' are untested."}, "notes": ["The surface stress is rough: in our test on one face of a metal, it went from 0.8 to 1.9 N/m with the mesh and the thickness.", "The cut breaks 10.4 La–Bi (3.72 Å), 5.2 La–La (3.77 Å) and 5.2 La–O (2.37 Å) bonds per nm², for the two new faces together.", "The slab is bare and stoichiometric. A learned potential (PET-OMat) chose its cut and starting positions, from which r²SCAN relaxed it. A reconstruction may have been missed, and no other thickness was tried.", "The values leave out spin–orbit coupling."], "structure": {"cell": {"a": 4.078, "c": 14.244}, "sites": [["La", "4e", 0, 0, 0.3352], ["Bi", "2a", 0, 0, 0], ["O", "4d", 0, 0.5, 0.25]], "relaxed_in": "r²SCAN", "starting_structure": "a calculated one from the Materials Project", "slab": {"atoms": 25, "thickness_A": 15.5, "surface_cell": {"a": 4.08, "b": 9.61, "gamma": 102.3}}}, "values": {"surface_energy_J_per_m2": 0.72, "work_function_eV": 2.81, "tensile_surface_stress_averaged_over_directions_N_per_m": 1.0, "outer_atoms_move_out_from_slab_middle_A": {"O": -0.01}}, "ground_state": {"method": "r²SCAN", "program": "dft", "energy_above_hull_meV_per_atom": 0, "magnetic_order": "none"}, "run_times": {"this_property": ["The learned potential PET-OMat, first guess at the structure, which DFT may not use (5 atoms): 10 s on 4 vCPUs (AMD EPYC).", "The learned potential PET-OMat, screening and relaxations of candidate slabs, 3 runs (at most 112 atoms): from 33 s (1 face) to 3.2 min (12 faces) on 16 vCPUs (AMD EPYC), summing to 4.4 min.", "r²SCAN relaxation in a fixed cell, 3 runs (cell with vacuum): from 72 s (20 atoms, 45 k-points, 7 steps) to 4.7 min (40 atoms, 25 k-points, 4 steps) on 16 vCPUs (AMD EPYC), summing to 7.7 min.", "r²SCAN single point, 5 runs: from 23 s (20 atoms, 98 k-points, cell with vacuum) to 2.0 min (40 atoms, 56 k-points, cell with vacuum) on 16 vCPUs (AMD EPYC), summing to 5.2 min.", "r²SCAN single point (5 atoms, 1,764 k-points): 80 s on 4 vCPUs (AMD EPYC).", "Together these used 4.7 vCPU-hours.", "These runs were for 3 cuts of its faces together."]}}